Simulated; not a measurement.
{"formula": "MoNiSi", "space_group": "P2_1/m", "property": "electric field gradients and quadrupole couplings", "method": {"name": "r²SCAN", "program": "our DFT code", "known_error": "In our tests on 74 crystals, 83 quadrupole couplings of various elements lay typically 10% from the measured ones, and within 25% four times in five, though small ones can be far off."}, "notes": ["The gradients are for atoms at rest. Vzz is the tensor's principal value of largest size. A coupling is the size of eQVzz/h, for the isotope's tabulated quadrupole moment Q (Stone, IAEA, INDC(NDS)-0833, 2021). A site's number counts its element's sites in the structure's order."], "caution": "Some of these results are doubtful; see the notes after them.", "values": {"sites": {"Mo1": {"Vzz_1e21_V_per_m2": -5.62, "asymmetry": 0.18, "Vzz_axis": "towards a neighbouring Si", "isotope": "95Mo", "quadrupole_coupling_size_MHz": 2.99, "highest_NQR_line_MHz": 0.891}, "Mo2": {"Vzz_1e21_V_per_m2": 3.06, "asymmetry": 0.29, "Vzz_axis": "along b", "isotope": "95Mo", "quadrupole_coupling_size_MHz": 1.63, "highest_NQR_line_MHz": 0.48}, "Mo3": {"Vzz_1e21_V_per_m2": -5.97, "asymmetry": 0.33, "Vzz_axis": "towards a neighbouring Si", "isotope": "95Mo", "quadrupole_coupling_size_MHz": 3.18, "highest_NQR_line_MHz": 0.933}, "Ni1": {"Vzz_1e21_V_per_m2": -1.49, "asymmetry": 0.09, "isotope": "61Ni", "quadrupole_coupling_size_MHz": 5.82, "highest_NQR_line_MHz": 2.91}, "Ni2": {"Vzz_1e21_V_per_m2": 0.59, "asymmetry": 0.27, "isotope": "61Ni", "quadrupole_coupling_size_MHz": 2.29, "highest_NQR_line_MHz": 1.16}, "Ni3": {"Vzz_1e21_V_per_m2": 1.5, "asymmetry": 0.97, "isotope": "61Ni", "quadrupole_coupling_size_MHz": 5.87, "highest_NQR_line_MHz": 3.36}, "Si1": {"Vzz_1e21_V_per_m2": -1.21, "asymmetry": 0.57}, "Si2": {"Vzz_1e21_V_per_m2": 0.19, "asymmetry": 0.08}, "Si3": {"Vzz_1e21_V_per_m2": 1.54, "asymmetry": 0.74}}}, "structure": {"cell": {"a": 6.078, "b": 3.563, "c": 10.46, "beta": 90.54}, "sites": [["Mo", "2e", 0.0234, 0.25, 0.2095], ["Mo", "2e", 0.5268, 0.25, 0.1208], ["Mo", "2e", 0.6413, 0.25, 0.4209], ["Ni", "2e", 0.0099, 0.25, 0.5851], ["Ni", "2e", 0.1466, 0.25, 0.96], ["Ni", "2e", 0.6384, 0.25, 0.7021], ["Si", "2e", 0.2302, 0.25, 0.4116], ["Si", "2e", 0.2674, 0.25, 0.7481], ["Si", "2e", 0.7667, 0.25, 0.9158]], "relaxed_in": "r²SCAN", "starting_structure": "a calculated one from the Alexandria database"}, "ground_state": {"method": "r²SCAN", "program": "our DFT code", "energy_above_hull_meV_per_atom": 59, "magnetic_order": "none"}, "notes_on_the_results": {"notes": ["By Löwdin's projections, Mo1's d orbitals hold 5.55 electrons, and dxy + dx²−y² − (dxz + dyz)/2 − dz² is −0.11, with z along the axis of Vzz; Mo2's d orbitals hold 5.49 electrons, and dxy + dx²−y² − (dxz + dyz)/2 − dz² is +0.02, with z along the axis of Vzz; Mo3's d orbitals hold 5.47 electrons, and dxy + dx²−y² − (dxz + dyz)/2 − dz² is −0.11, with z along the axis of Vzz. These counts move charge from anions to cations, so they compare only between sites with like neighbours, and to about 0.03 electron. A positive imbalance makes Vzz more positive, but uneven p orbitals, which aren't counted, often outweigh it.", "The gradient at Ni1, Ni2 and Ni3 is less sure than the known error says. In our repeats of gradients over 0.3 × 10²¹ V/m² that passed our other checks, our DFT code's and VASP's sizes differed by over a quarter at 17 of 48 sites of Ni and 12 of 44 of Ir, against 4% of all others.", "At Ni1, Ni2, Ni3, Si1, Si2 and Si3, a coarser mesh of k-points may change the gradient by up to a quarter, or by 0.04 × 10²¹ V/m² where it is small.", "Where the asymmetry is near 1, Vzz's sign and axis say little.", "The remaining notes are on the crystal's structure and ground state.", "The crystal lies 59 meV per atom above another structure of this formula, one from our own calculations in space group Cmcm."]}, "run_times": {"this_property": ["Our DFT code, r²SCAN single point with electric field gradients, 2 runs (18 atoms): 15 s (392 k-points) and 58 s (832 k-points) on 16 vCPUs.", "Our DFT code, r²SCAN single point (18 atoms, 392 k-points): 59 s on 16 vCPUs (Intel Xeon).", "Together these used 35 vCPU-minutes."]}}